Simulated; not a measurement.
{"formula": "Ag2Nb4O7(SeO3)4", "space_group": "P-1", "property": "relaxed structure and formation energy", "method": {"name": "r²SCAN", "program": "dft", "known_error": "On oxides and halides in our tests, it missed measured formation enthalpies by 0.07 eV per atom and volumes by 1% on average. Its competing phases and elements may have used one too. Put on one zero, their energies agreed within 0.13 meV per atom in nine of ten, but about one magnetic run in fifty ended in another state."}, "notes": ["A learned potential took the relaxation's first steps, and DFT finished it. No distortion of lower symmetry was looked for, except any that an order of spins or orbitals brings, so the crystal may be unstable against one.", "The hull is built from a list of measured and predicted phases of these elements, in the same method. Most of those were relaxed by a learned potential and then loosely by DFT, which in a few left the potential's cell as it was.", "In our tests the cohesive energies of 22 transition metals missed by 0.4 eV per atom on average, and a compound carries its elements' errors in proportion.", "A label such as Nb1 counts that element's sites, in the structure's order.", "The formation energy is relative to fcc Ag, bcc Nb, trigonal Se and O₂ molecules.", "Our list of phases has no other structure of this formula, so none was compared.", "r²SCAN puts Cu's and Ag's filled d levels too high, so such a compound's gap is typically 0.8 to 1.5 eV too narrow, and can close."], "structure": {"cell": {"a": 3.951, "b": 10.208, "c": 10.978, "alpha": 73.55, "beta": 89.85, "gamma": 81.72}, "sites": [["Ag", "2i", 0.3037, 0.5556, 0.365], ["Nb", "2i", 0.0703, 0.9461, 0.1812], ["Nb", "2i", 0.1685, 0.686, 0.7978], ["Se", "2i", 0.1552, 0.3238, 0.9154], ["Se", "2i", 0.2059, 0.2121, 0.5115], ["O", "1a", 0, 0, 0], ["O", "2i", 0.0431, 0.8713, 0.8035], ["O", "2i", 0.0668, 0.8566, 0.3749], ["O", "2i", 0.1046, 0.7351, 0.1748], ["O", "2i", 0.1104, 0.7306, 0.611], ["O", "2i", 0.1487, 0.6212, 0.9903], ["O", "2i", 0.1942, 0.4753, 0.8047], ["O", "2i", 0.2386, 0.3626, 0.5392], ["O", "2i", 0.3729, 0.3238, 0.2034], ["O", "2i", 0.4672, 0.0738, 0.8079]], "relaxed_in": "r²SCAN", "before_relaxation": {"source": "a guess, made by putting other elements into another crystal's structure, and relaxing or resizing it with learned potentials", "space_group": "P-1", "cell": {"a": 3.961, "b": 10.255, "c": 10.977, "alpha": 73.49, "beta": 89.84, "gamma": 82.4}, "sites": [["Ag", "2i", 0.3066, 0.5516, 0.3631], ["Nb", "2i", 0.0739, 0.9429, 0.1809], ["Nb", "2i", 0.1625, 0.6916, 0.7971], ["Se", "2i", 0.158, 0.3276, 0.914], ["Se", "2i", 0.2102, 0.2144, 0.5123], ["O", "1a", 0, 0, 0], ["O", "2i", 0.0391, 0.8754, 0.8017], ["O", "2i", 0.0642, 0.8555, 0.3746], ["O", "2i", 0.102, 0.7351, 0.174], ["O", "2i", 0.1036, 0.7302, 0.611], ["O", "2i", 0.144, 0.6222, 0.9892], ["O", "2i", 0.1863, 0.4795, 0.803], ["O", "2i", 0.2435, 0.3641, 0.5401], ["O", "2i", 0.3802, 0.3182, 0.203], ["O", "2i", 0.4668, 0.0761, 0.8092]]}}, "values": {"formation_energy_eV_per_atom": -1.768, "energy_above_hull_meV_per_atom": 0, "cohesive_energy_eV_per_atom": 5.06, "band_gap_eV": 1.94, "gap_is_direct": false, "least_direct_gap_eV": 2.09, "density_g_per_cm3": 4.77, "volume_Å3_per_atom": 14.48, "magnetic_order": "none", "dimensions_of_bonding": 3, "is_polar": false, "nearest_neighbours_Å": {"Se–O": 1.67, "Nb–O": 1.8, "Ag–O": 2.37}, "neighbours": {"Ag": "7 O at 2.37 to 3.11 Å and 1 Ag at 3.18 Å [2 more O at 3.32 to 3.40 Å]", "Nb1 and Nb2": "6 O at 1.80 to 2.16 Å [NbO₆ octahedron, uneven bonds, angles 81 to 100°]", "Se1 and Se2": "3 O at 1.67 to 1.75 Å [SeO₃ trigonal pyramid]", "O1 and O2": "2 Nb at 1.90 to 1.92 Å (177 to 180° apart)", "O3, O5 and O6": "1 Se at 1.71 to 1.75 Å and 1 Nb at 1.98 to 2.06 Å (Se–O–Nb 128 to 141°)", "O4": "1 Se at 1.71 Å, 1 Nb at 2.16 Å and 1 Ag at 2.40 Å", "O7": "1 Se at 1.70 Å, 1 Nb at 2.12 Å (Se–O–Nb 137°) and 2 Ag at 2.76 and 2.82 Å", "O8": "1 Se at 1.67 Å and 3 Ag (1 at 2.37, 1 at 2.45 and 1 at 2.52 Å)", "O9 and O10": "2 Nb (1 at 1.80 to 1.81 and 1 at 2.16 Å) (168 to 174° apart)"}, "shortest_distances_of_other_pairs_Å": {"Ag–Se": 3.39, "Nb–Nb": 3.81, "Ag–Nb": 3.82}, "lowest_mixture_of_other_formulas": [{"formula": "AgNbO(SeO3)2", "space_group": "Cmcm", "share_of_atoms": 0.759, "formation_energy_eV_per_atom": -1.392}, {"formula": "Nb2O5", "space_group": "C2/c", "share_of_atoms": 0.241, "formation_energy_eV_per_atom": -2.889, "structure_is_from": "the Materials Project"}], "energy_above_that_mixture_meV_per_atom": -15}, "notes_on_the_results": {"notes": ["Through its 7 O, Ag shares edges with 4 Ag, 1 Nb and 2 Se, and corners with 2 Nb and 3 Se. Through its 6 O, Nb1 shares an edge with 1 Ag, and corners with 4 Nb (Nb–O–Nb 168 to 180°) and 2 Se. Through its 6 O, Nb2 shares corners with 2 Ag, 3 Nb (Nb–O–Nb 174 to 177°) and 3 Se. Through its 3 O, Se1 shares an edge with 1 Ag, and corners with 1 Ag and 3 Nb. Through its 3 O, Se2 shares an edge with 1 Ag, and corners with 2 Ag and 2 Nb.", "The relaxed crystal is itself among the listed phases, one built by analogy with a form of Na₂Nb₄Se₄O₁₉.", "No moments survive from a start with parallel spins.", "The band gap is indirect, from the zone-boundary point k = (0.5, 0, −0.5) to the zone-boundary point k = (0, 0.5, 0.5). The least direct gap lies at the zone-boundary point k = (0, 0.5, 0.5). Here k is in the reciprocal axes of the conventional cell."]}, "run_times": {"relaxation_and_ground_state": ["The learned potential PET-MAD, first guess at the structure, which DFT may not use (29 atoms): 18 s on 4 vCPUs (AMD EPYC).", "r²SCAN single point, 2 runs (29 atoms): 13 s (24 k-points, spin-polarised) and 21 s (120 k-points) on 16 vCPUs (AMD EPYC).", "r²SCAN relaxation (29 atoms, 24 k-points, 9 steps): 28 s on 16 vCPUs (AMD EPYC).", "r²SCAN single point with band energies, 2 runs (29 atoms, 24 k-points): 15 s (bands at 45 k-points) and 22 s (bands at 106 k-points) on 16 vCPUs (AMD EPYC).", "Together these used 28 vCPU-minutes."]}}